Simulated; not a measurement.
{"formula": "YAuS2", "space_group": "P6_3/mmc", "property": "Bader charges", "method": {"name": "r²SCAN+rVV10, with Bader's analysis of the density", "program": "our DFT code", "known_error": "In our tests on over 100 crystals, our DFT code's and VASP's mean charges of an element differed by 0.01 e in the median, and by about 0.3 e at most, in perchlorates, where our DFT code's match a calculation with all the electrons."}, "notes": ["A Bader charge is not an oxidation state: in a salt it's usually smaller, and in an alloy it also counts how the atoms share the space.", "Our own script averages the atoms' charges, and gives any maximum of the density on a bond between two like atoms of a non-metal or metalloid to those atoms.", "The values leave out spin–orbit coupling.", "The remaining notes are on the crystal's structure and ground state.", "The gap in r²SCAN+rVV10 is typically 20 to 30% too narrow, by our tests.", "With spin–orbit coupling a gap in r²SCAN+rVV10 is usually too narrow, so it needn't be nearer the real one than the gap without."], "caution": "The crystal's structure or ground state is in some doubt; see the notes after the results.", "values": {"mean_charges_e": {"Y": 2.05, "Au": 0.17, "S": -1.11}, "mean_basin_volumes_Å3": {"Y": 14.5, "Au": 32.9, "S": 28.9}}, "structure": {"cell": {"a": 4.061, "c": 14.715}, "sites": [["Y", "2a", 0, 0, 0], ["Au", "2c", "1/3", "2/3", 0.25], ["S", "4f", "1/3", "2/3", 0.0951]], "relaxed_in": "r²SCAN+rVV10", "starting_structure": "a calculated one, made by putting other elements into a structure from the Materials Project or the Crystallography Open Database and relaxing it with the learned potential PET-OMat"}, "ground_state": {"method": "r²SCAN+rVV10", "program": "our DFT code", "energy_above_hull_meV_per_atom": 79, "magnetic_order": "none"}, "notes_on_the_results": {"notes": ["The remaining notes are on the crystal's structure and ground state.", "Another structure of this formula, one built by analogy with a form of YCuS₂, in space group Pnma, lies 38 meV per atom below the crystal."]}, "run_times": {"this_property": ["Our DFT code, r²SCAN+rVV10 single point with Bader charges (8 atoms, 243 k-points): 13 s on 4 vCPUs (AMD EPYC)."]}}